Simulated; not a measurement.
{"formula": "RbAgZrSeS2", "space_group": "P2_1/m", "property": "band gap", "method": {"name": "HSE06, without phonons or spin–orbit coupling, but for the values that name the coupling", "program": "dft", "known_error": "In our tests on nine compounds of Cu with an early transition metal, HSE06 was usually too wide, by 0.3 eV on average, and in two such oxides of Ag it was within 0.25."}, "notes": ["Coordinates of k are in the reciprocal axes of the conventional cell."], "structure": {"cell": {"a": 8.431, "b": 3.875, "c": 9.784, "beta": 110.69}, "sites": [["Rb", "2e", 0.235, 0.25, 0.2583], ["Ag", "2e", 0.0718, 0.25, 0.6066], ["Zr", "2e", 0.6836, 0.25, 0.1522], ["Se", "2e", 0.7297, 0.25, 0.4353], ["S", "2e", 0.1223, 0.25, 0.8734], ["S", "2e", 0.5347, 0.25, 0.8693]], "relaxed_in": "r²SCAN+rVV10", "starting_structure": "a calculated one from the Open Quantum Materials Database"}, "values": {"band_gap_eV": 1.09, "gap_type": "indirect", "valence_top_at": "Γ", "conduction_bottom_at": "zone-boundary point k = (0, 0, 0.5)", "least_direct_gap_eV": 1.18, "least_direct_gap_at": "Γ", "band_gap_with_spin_orbit_eV": 1.08}, "ground_state": {"method": "r²SCAN+rVV10", "program": "dft", "energy_above_hull_meV_per_atom": 0, "band_gap_eV": 0.6, "magnetic_order": "none"}, "notes_on_the_results": {"notes": ["The gap with spin–orbit coupling is HSE06's, less the 0.01 eV that the coupling takes from the gap in r²SCAN on this structure."]}, "run_times": {"this_property": ["HSE06 single point with band energies (12 atoms, 70 k-points, bands at 3 k-points): 44 s on 16 vCPUs (Intel Xeon).", "HSE06 single point (12 atoms, 70 k-points): 33 s on 16 vCPUs (AMD EPYC).", "r²SCAN single point, 2 runs (12 atoms): 8 s (36 k-points) and 14 s (140 k-points) on 4 vCPUs (AMD EPYC).", "r²SCAN single point with band energies (12 atoms, 72 k-points, bands at 141 k-points): 22 s on 16 vCPUs (Intel Xeon).", "r²SCAN single point with band energies (12 atoms, 72 k-points, bands at 30 k-points): 23 s on 4 vCPUs (AMD EPYC).", "r²SCAN+SOC single point with band energies (12 atoms, 60 k-points, with a search for the band edges over many further k-points): 14 s on 16 vCPUs (AMD EPYC).", "Together these used 33 vCPU-minutes.", "Of these, the runs added for a study of the band edges with spin–orbit coupling (methods run: r²SCAN, r²SCAN+SOC) used 13 vCPU-minutes.", "A calculation may also rest on runs that weren't added for it."]}}